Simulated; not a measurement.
{"formula": "Bi4Ti3O12", "space_group": "Pc", "property": "point defect", "of": {"defect": "Nb on Ti's site", "site": ["Ti", "2a", 0.8346, 0.252, 0.49]}, "method": {"name": "r²SCAN supercell at one k-point, searched from several starting structures in PBEsol, relaxed in VASP, given its energies by single points in our DFT code, corrected for its size, and set against HSE06's band edges", "program": "VASP 6.6.1 for the supercells' structures, with our DFT code for their energies, our DFT code for the band edges and the permittivity, and pydefect 0.10.1 for the correction", "known_error": "Twenty donors' levels were 0.15 eV from measured ones on average, but the seven deeper than 0.1 eV were 0.4 off and the worst 1.4; formation energies were 0.5 eV off for Schottky and Frenkel pairs, nearly all in halides, and a like calculation of neutral oxygen vacancies was 0.8 eV off. All those tests but the oxygen vacancies' had VASP's energies for the supercells, and not our DFT code's. The cells weren't relaxed again in our DFT code, which would usually change the energies only slightly."}, "notes": ["Charges from +1 to −1 were calculated, in a supercell of 152 atoms whose images lie 10.9 Å apart. There, at one mean-value k-point, away from Γ, VASP relaxed twelve defect structures with PBEsol, and then, with r²SCAN, the best at each charge that the defect held. A relaxation stops, often at its first step in the second functional, once it is predicted to gain under 4 meV more in the first or 8 meV in the second, and that gain is counted. One that runs out of steps may have up to 50 meV left. The size correction (after Kumagai and Oba) uses a static permittivity of 51 to 102 by axis. Of three sites it is on the one that is lowest at a charge of +1, by 0.14 and 0.20 eV in PBEsol. Its other charges were started only there, and on another site its levels may differ.", "Only the nearest neighbours are listed, so longer bonds may be left out. In such a compound of Bi and Ti, HSE06's gap may be too wide as well as too narrow, and the levels' depths err with it. The edges' error also passes into the formation energies of charged states, and of those with a shallow or localised carrier.", "The remaining notes are on the crystal's structure and ground state.", "With spin–orbit coupling a gap in r²SCAN is usually too narrow, so it needn't be nearer the real one than the gap without."], "caution": "Some of these results are doubtful; see the notes after them.", "structure": {"cell": {"a": 16.789, "b": 5.41, "c": 5.464, "beta": 99.33}, "sites": [["Bi", "2a", 0, 0.227, 0], ["Bi", "2a", 0.154, 0.2712, 0.5815], ["Bi", "2a", 0.4459, 0.2464, 0.7437], ["Bi", "2a", 0.7114, 0.25, 0.8803], ["Ti", "2a", 0.3225, 0.2508, 0.2317], ["Ti", "2a", 0.5814, 0.2524, 0.3573], ["Ti", "2a", 0.8346, 0.252, 0.49], ["O", "2a", 0.0782, 0.4896, 0.8176], ["O", "2a", 0.0784, 0.01, 0.3177], ["O", "2a", 0.2183, 0.3041, 0.1861], ["O", "2a", 0.3347, 0.0352, 0.5378], ["O", "2a", 0.3584, 0.4838, 1.0006], ["O", "2a", 0.4656, 0.1856, 0.348], ["O", "2a", 0.5661, 0.4633, 0.6677], ["O", "2a", 0.6004, 0.0267, 0.1244], ["O", "2a", 0.6983, 0.3229, 0.4671], ["O", "2a", 0.8001, 0.0282, 0.2177], ["O", "2a", 0.8276, 0.4515, 0.8026], ["O", "2a", 0.9397, 0.191, 0.5527]], "relaxed_in": "r²SCAN", "starting_structure": "a calculated one from the Materials Project"}, "values": {"host_band_gap_eV": 3.83, "stable_charges": [1], "further_charges_may_be_stable": true, "transition_levels": [], "formation_energy_with_fermi_level_at_valence_band_top_eV": {"+1": -2.25}, "formation_energy_with_fermi_level_in_mid_gap_eV": -0.34, "growth_for_these_energies": {"favours_the_defect": "most", "chemical_potentials_from_elements_at_0_K_eV": {"Nb": -4.84, "Ti": -5.52}, "in_equilibrium_with": ["elemental Bi", "solid Bi₂Ti₄O₁₁ from the Materials Project", "solid Bi₃TiNbO₉ from the Materials Project"]}}, "ground_state": {"method": "r²SCAN", "program": "our DFT code", "energy_above_hull_meV_per_atom": 0, "magnetic_order": "none"}, "notes_on_the_results": {"notes": ["Aligned by the mean electrostatic potential, HSE06's valence-band top lies 0.55 eV below r²SCAN's, and its conduction-band bottom 0.50 eV above r²SCAN's, whose gap is 2.77 eV with the supercell's settings. These values leave out spin–orbit coupling, which narrows the ground state's gap by 0.13 eV. Unless it is said below, a deep level stays put while those edges move, so its depth changes by that edge's shift.", "The formation energies and levels are from single points in our DFT code with r²SCAN, at the same k-point, on the structures that VASP relaxed: the perfect cell's and the defect's at a charge of +1, and also as the trapped electron distorts it. The elements' energies are our DFT code's too, as the chemical potentials are. The structures, the spins and the orbitals that decide which states count are VASP's. So are r²SCAN's own gap and band edges above, and the energy by which the perfect crystal traps a carrier, which therefore compares only roughly with the energies here. Any other structure's energy is VASP's, plus the two codes' difference at the nearest of those charges.", "It isn't known whether the defect can turn negative.", "At a charge of +1, it has 5 O at 1.85 to 2.11 Å, where Ti had 5 O at 1.77 to 2.10 Å. At a charge of 0 the defect has the localised electron. 51% of its orbital is on one Nb, with 25% in all on three Ti nearby. The Nb's 6 bonds to O, of 1.85 to 2.28 Å, change by between −0.02 and +0.09 Å.", "Where Nb has a partly filled d or f shell, its levels are less sure, since r²SCAN misplaces such a shell. At a charge of −1 the extra electrons spread widely from each of the search's usual starting structures that settled in PBEsol, whose conduction band lies too low. So four distorted starting structures were relaxed again at a k-point where that band lies 0.23 eV higher. None gave a settled structure with those electrons localised in the gap. A DX centre isn't ruled out.", "These further numbers aren't settled. The distortion that traps the electron costs 0.55 eV, so that its light would peak at 3.15 eV.", "An electron traps itself beside it by 0.24 eV, and in the perfect crystal by 0.25 eV, both by VASP, so the defect hardly binds it, and the energy and levels at a charge of 0 aren't counted.", "These numbers aren't settled, and are only for information. With the Fermi level at the valence-band top, the formation energy came out at 1.44 eV at a charge of 0. A localised carrier's energy is from an orbital of the distorted cell without it, and moves with its band edge from r²SCAN to HSE06. Counted from the valence-band top, the runs put the level (+1/0) at 3.70 eV.", "O₂ is taken as no richer than at 1000 K and 1 bar, and all else is at 0 K. With the Fermi level less than 2.25 eV above the valence-band top its energy is below zero, so it would form until it had pushed the Fermi level back.", "The remaining notes are on the crystal's structure and ground state.", "The ground state's band edges weren't searched for again with spin–orbit coupling, so its gap with that may be too wide.", "Without spin–orbit coupling, a wide gap in r²SCAN of an oxide of Bi is typically within about 10% of the measured edge of absorption."]}, "run_times": {"this_property": ["Our DFT code, r²SCAN single point, 4 runs: from 41 s (38 atoms, 24 k-points) to 6.7 min (152 atoms, 1 k-point) on 4 vCPUs, summing to 16 min.", "Our DFT code, HSE06 single point with band energies (38 atoms, 30 k-points, bands at 4 k-points): 5.2 min on 32 vCPUs (AMD EPYC).", "Our DFT code, r²SCAN single point with band energies (38 atoms, 50 k-points, bands at 4 k-points): 23 s on 16 vCPUs (AMD EPYC).", "Our DFT code, r²SCAN single point with band energies (38 atoms, 50 k-points, bands at 14 k-points): 3.5 min on 4 vCPUs (Intel Xeon).", "Our DFT code, r²SCAN DFPT Γ-point phonons, permittivity and Born charges with their ground state (38 atoms, 40 k-points, further k-points of its own for the field's response): 6.8 min on 16 vCPUs (AMD EPYC).", "Our DFT code, r²SCAN DFPT Γ-point phonons with their ground state (38 atoms, 120 k-points): 25 min on 16 vCPUs (AMD EPYC).", "pydefect, finite-size charge corrections, 21 runs: 2 to 10 s each on 4 vCPUs, summing to 89 s.", "Its runs, timed or not, include those on the perfect crystal, and any on an element, but not those behind its hull of competing phases."]}}